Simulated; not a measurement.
{"formula": "K5SbO4F2", "space_group": "Amm2", "property": "relaxed structure and formation energy", "method": {"name": "r²SCAN", "program": "dft", "known_error": "On oxides and halides in our tests, it missed measured formation enthalpies by 0.07 eV per atom and volumes by 1% on average. Its competing phases and elements may have used any of our builds. Put on one zero, their energies agreed within 0.13 meV per atom in nine of ten, but about one magnetic run in fifty ended in another state."}, "notes": ["A learned potential took the relaxation's first steps, and DFT finished it. No distortion of lower symmetry was looked for, except any that an order of spins or orbitals brings, so the crystal may be unstable against one.", "The values with spin–orbit coupling rest on a further run, with no atom moved. All the others leave it out.", "The hull is built from a list of measured and predicted phases of these elements, in the same method. Most of those were relaxed by a learned potential and then loosely by DFT, which in a few left the potential's cell as it was.", "A label such as K1 counts that element's sites, in the structure's order.", "The formation energy is relative to bcc K, rhombohedral Sb, O₂ molecules and F₂ molecules.", "Our list of phases has no other structure of this formula, so none was compared.", "The gap in r²SCAN is typically 20 to 30% too narrow, by our tests."], "structure": {"cell": {"a": 7.67, "b": 10.046, "c": 6.266}, "sites": [["K", "2a", 0, 0, 0], ["K", "8f", 0.2565, 0.186, 0.4917], ["Sb", "2b", 0.5, 0, 0.0019], ["O", "4c", 0.3016, 0, 0.1798], ["O", "4e", 0.5, 0.1511, 0.8222], ["F", "4d", 0, 0.207, 0.7585]], "relaxed_in": "r²SCAN", "before_relaxation": {"source": "a calculated one from the Alexandria database", "space_group": "Amm2", "cell": {"a": 7.692, "b": 10.441, "c": 6.365}, "sites": [["K", "2a", 0, 0, 0], ["K", "8f", 0.2569, 0.1854, 0.4948], ["Sb", "2b", 0.5, 0, 0.0105], ["O", "4c", 0.3004, 0, 0.1909], ["O", "4e", 0.5, 0.1484, 0.833], ["F", "4d", 0, 0.2018, 0.7635]]}}, "values": {"formation_energy_eV_per_atom": -2.107, "energy_above_hull_meV_per_atom": 30, "cohesive_energy_eV_per_atom": 3.77, "band_gap_eV": 3.68, "gap_is_direct": true, "least_direct_gap_eV": 3.68, "density_g_per_cm3": 2.88, "volume_Å3_per_atom": 20.12, "magnetic_order": "none", "formation_energy_with_spin_orbit_eV_per_atom": -2.104, "band_gap_with_spin_orbit_eV": 3.69, "least_direct_gap_with_spin_orbit_eV": 3.69, "dimensions_of_bonding": 3, "is_polar": true, "nearest_neighbours_Å": {"Sb–O": 1.89, "K–F": 2.57}, "neighbours": {"K1": "4 F (2 at 2.57 and 2 at 3.36 Å) and 2 O at 2.57 Å", "K2": "2 F at 2.59 and 2.68 Å, 4 O (3 at 2.70 to 2.81 and 1 at 3.39 Å) and 2 K at 3.39 Å", "Sb": "4 O at 1.89 Å [SbO₄ tetrahedron]", "O1": "1 Sb at 1.89 Å and 5 K (1 at 2.57, 2 at 2.73 and 2 at 3.39 Å)", "O2": "1 Sb at 1.89 Å and 4 K (2 at 2.70 and 2 at 2.81 Å)", "F": "6 K (5 at 2.57 to 2.68 and 1 at 3.36 Å)"}, "shortest_distances_of_other_pairs_Å": {"K–Sb": 3.67}, "lowest_mixture_of_other_formulas": [{"formula": "K3SbO4", "space_group": "P-1", "share_of_atoms": 0.667, "formation_energy_eV_per_atom": -1.741, "structure_is_by_analogy": true}, {"formula": "KF", "space_group": "Fm-3m", "share_of_atoms": 0.333, "formation_energy_eV_per_atom": -2.929, "structure_is_from": "the Materials Project"}], "energy_above_that_mixture_meV_per_atom": 30}, "notes_on_the_results": {"notes": ["No moments survive from a start with parallel spins.", "The band gap is direct, at Γ."]}, "run_times": {"relaxation_and_ground_state": ["The learned potential PET-MAD, first guess at the structure, which DFT may not use (12 atoms): 12 s on 4 vCPUs (AMD EPYC).", "r²SCAN single point, 3 runs (12 atoms): from 19 s (36 k-points) to 27 s (160 k-points) on 4 vCPUs (Intel Xeon), summing to 73 s.", "r²SCAN relaxation (12 atoms, 48 k-points, 6 steps): 38 s on 4 vCPUs (Intel Xeon).", "r²SCAN single point with band energies, 2 runs (12 atoms, 48 k-points): 16 s (bands at 9 k-points) and 29 s (bands at 67 k-points) on 4 vCPUs (Intel Xeon).", "r²SCAN+SOC single point with band energies (12 atoms, 36 k-points, bands at 11 k-points): 12 s on 16 vCPUs (Intel Xeon).", "Together these used 14 vCPU-minutes."]}}